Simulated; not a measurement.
{"formula": "InTe5", "space_group": "Cm", "property": "phonon-limited electrical resistivity", "method": {"name": "An attempt at harmonic phonons and their coupling to the electrons by linear response in PBEsol, with spin–orbit coupling", "program": "dft", "known_error": "In our tests on 16 heavy metals it gave 0.6 to 1.3 times the measured resistivities, and typically 0.85 times."}, "notes": ["It's in PBEsol since the DFT code's linear response in r²SCAN doesn't take spin–orbit coupling."], "caution": "Some of these results are doubtful; see the notes after them.", "values": {"resistivity_300K_microohm_cm": null}, "structure": {"cell": {"a": 7.647, "b": 4.276, "c": 11.481, "beta": 90.99}, "sites": [["In", "2a", 0, 0, 0], ["Te", "2a", 0.0675, 0, 0.4991], ["Te", "2a", 0.321, 0, 0.8567], ["Te", "2a", 0.3676, 0, 0.3366], ["Te", "2a", 0.6576, 0, 0.1462], ["Te", "2a", 0.7024, 0, 0.6615]], "relaxed_in": "r²SCAN+rVV10", "starting_structure": "a calculated one from the Alexandria database"}, "ground_state": {"method": "r²SCAN+rVV10", "program": "dft", "energy_above_hull_meV_per_atom": 97, "magnetic_order": "none"}, "notes_on_the_results": {"notes": ["No value is given. Its phonons are real at the calculated wavevectors but come out imaginary between them, as they do in a crystal that is nearly unstable, or on a mesh that is too coarse. One such is 3.7i meV, at q = (0, 0, 0.5) in the reciprocal axes of the cell that it relaxes to, in another space group, which may be a real instability or the interpolation's fault.", "The run wasn't on the structure given, but on the one to which it relaxes again in PBEsol without dispersion forces or spin–orbit coupling.", "The remaining notes are on the crystal's structure and ground state.", "The crystal's relaxation moved far from the starting structure."]}, "run_times": {"this_property": ["PBEsol single point (6 atoms, 48 k-points): 10 s on 4 vCPUs (Intel Xeon).", "PBEsol relaxation, 2 runs (6 atoms): 73 s (225 k-points, 12 steps) and 1.9 min (576 k-points, 10 steps) on 16 vCPUs.", "PBEsol relaxation (6 atoms, 225 k-points, 8 steps): 1.9 min on 4 vCPUs (Intel Xeon).", "PBEsol+SOC DFPT electron–phonon coupling with its ground state, Boltzmann resistivity and Eliashberg equations, stopped early after an imaginary phonon, 2 runs (6 atoms, 243 k-points, 9-point q-mesh): 1.7 to 1.8 h each on 60 vCPUs (Intel Xeon).", "Together these used 213 vCPU-hours."]}}